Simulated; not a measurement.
{"formula": "NaPbBiO3", "space_group": "P2_1/m", "property": "band gap", "method": {"name": "HSE06, without phonons or spin–orbit coupling, but for the values that name the coupling", "program": "dft", "known_error": "In our tests on 56 compounds of Tl, Pb or Bi, HSE06 without spin–orbit coupling missed the measured gap by 0.5 eV on average, and was usually too wide."}, "notes": ["HSE06's band edges were sought on its k-mesh, at points where the ground state's bands lie at or near their edges, and where its own levels pointed to a narrower gap. So a place that symmetry doesn't fix is usually taken from those bands, and is only rough.", "The change that spin–orbit coupling makes to the gap is from HSE06 made self-consistent with it.", "In our tests on 16 gaps under 4 eV, HSE06 with the coupling was 0.2 eV narrower than measured on average, and it can be 1 eV narrower in an ionic crystal.", "Coordinates of k are in the reciprocal axes of the conventional cell."], "structure": {"cell": {"a": 7.609, "b": 3.39, "c": 8.025, "beta": 99.2}, "sites": [["Na", "2e", 0.1821, 0.25, 0.4887], ["Pb", "2e", 0.5341, 0.25, 0.7989], ["Bi", "2e", 0.8794, 0.25, 0.1581], ["O", "2e", 0.3411, 0.25, 0.9809], ["O", "2e", 0.6858, 0.25, 0.3168], ["O", "2e", 0.9909, 0.25, 0.688]], "relaxed_in": "r²SCAN+rVV10", "starting_structure": "a calculated one from the Alexandria database"}, "values": {"band_gap_eV": 3.11, "gap_type": "indirect", "valence_top_at": "Γ", "conduction_bottom_at": "near k = (0.27, 0, 0.07)", "least_direct_gap_eV": 3.17, "least_direct_gap_at": "near k = (0.3, 0, −0.08)", "band_gap_with_spin_orbit_eV": 2.94, "least_direct_gap_with_spin_orbit_eV": 3.0}, "ground_state": {"method": "r²SCAN+rVV10", "program": "dft", "energy_above_hull_meV_per_atom": 48, "band_gap_eV": 2.48, "band_gap_with_spin_orbit_eV": 2.32, "magnetic_order": "none"}, "notes_on_the_results": {"notes": ["At their nearest, the two edges' k-points lie 0.24 Å⁻¹ apart."]}, "run_times": {"this_property": ["HSE06 single point with band energies, 2 runs (12 atoms): 8 s (20 k-points, bands at 3 k-points) and 27 s (48 k-points, bands at 9 k-points) on 16 vCPUs (Intel Xeon).", "HSE06+SOC single point with band energies (12 atoms, 20 k-points, bands at 3 k-points): 83 s on 16 vCPUs (Intel Xeon).", "Together these used 31 vCPU-minutes."]}}